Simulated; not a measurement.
{"formula": "Ba2ZrVO6", "space_group": "I4/mmm", "property": "effective masses", "method": {"name": "r²SCAN+U without spin–orbit coupling or phonons, as the bare bands' conductivity masses, averaged over each edge's carriers at 300 K", "program": "The DFT code and BoltzTraP2 26.3.1"}, "notes": ["A carrier's mass is the harmonic mean over directions.", "The distance to the next band is the least at one k-point, among the states within 0.1 eV of the edge.", "The masses are averaged over magnetic domains.", "The moments are held in their order, which a real crystal may have lost at 300 K. Another order, even of nearly the same energy, can halve or double a heavy mass.", "These masses can depend strongly on the U, and with the same U two codes differed by a quarter in one of our tests. Real carriers in such a crystal may hop as small polarons, which are left out.", "The remaining notes are on the crystal's structure and ground state.", "r²SCAN+U can choose the wrong magnetic order, or give one to a crystal that really has none.", "A U can give moments to a compound with one d electron that really has none, as it does the metal SrVO₃, and VO₂, whose ions really pair."], "caution": "Some of these results are doubtful; see the notes after them.", "structure": {"cell": {"a": 5.806, "c": 8.027}, "sites": [["Ba", "4d", 0, 0.5, 0.25], ["Zr", "2a", 0, 0, 0], ["V", "2b", 0, 0, 0.5], ["O", "4e", 0, 0, 0.2663], ["O", "8h", 0.2547, 0.2547, 0]], "relaxed_in": "r²SCAN+U (U = 1 eV on V)", "starting_structure": "a calculated one from the Alexandria database"}, "values": {"electron_mass_mₑ": 0.94, "electron_masses_by_direction_mₑ": {"in the ab plane": 1.3, "along c": 0.61}, "electron_density_of_states_mass_mₑ": 2.1, "effective_density_of_conduction_states_at_300_K_per_cm3": 7.4e+19, "distance_to_the_next_conduction_band_of_its_spin_eV": 0.12, "hole_mass_mₑ": 5.3, "hole_masses_by_direction_mₑ": {"in the ab plane": 3.8, "along c": 22}, "hole_density_of_states_mass_mₑ": 5.7, "effective_density_of_valence_states_at_300_K_per_cm3": 3.4e+20, "distance_to_the_next_valence_band_of_its_spin_eV": 1.1}, "ground_state": {"method": "r²SCAN+U", "program": "dft", "energy_above_hull_meV_per_atom": 38, "magnetic_order": "antiferromagnetic"}, "notes_on_the_results": {"notes": ["The gap of these bands, 0.80 eV, is well under HSE06's, 2.26, but HSE06 can overstate the gaps of such compounds, so either may be the nearer.", "The magnetic cell is twice as large as the crystal's primitive cell. That folds the bands, so the next band can be the same one, brought from another wavevector.", "The remaining notes are on the crystal's structure and ground state.", "The lowest calculated mixture of competing phases rests on the fitted energy of V, with which that metal's compounds are usually off by 0.1 eV for each of its atoms, and seldom by over 0.3. Alloys and other metal-rich compounds of V are left out in r²SCAN+U, and one of them might lower the mixture."], "on_the_method": {"known_error": "We have no test on magnets or on bands as narrow as its holes', whose masses depend strongly on the functional and the U, and whose real carriers often hop as small polarons."}}, "run_times": {"this_property": ["r²SCAN+U single point with band energies, 5 runs (20 atoms, 192 k-points, spin-polarised): from 23 s (bands at 42 k-points) to 64 s (bands at 320 k-points) on 16 vCPUs (AMD EPYC), summing to 3.4 min.", "BoltzTraP2, band interpolation and Boltzmann transport (20 atoms, 6 bands, 503 irreducible k-points): 4 s on 4 vCPUs (AMD EPYC).", "Together these used 55 vCPU-minutes."]}}